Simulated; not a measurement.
{"formula": "AgAu6Zn5", "space_group": "Cmmm", "property": "optical response and colour of a metal", "method": {"name": "r²SCAN", "program": "dft", "known_error": "In our tests on 21 metals, its reflectance near 633 nm missed the measured one by 4 percentage points in the median, but by 19 to 28 in copper, TiN and AuAl₂, and in an earlier test by 38 in VN."}, "notes": ["The spectrum is that of independent particles, without local fields or spin–orbit coupling. The free electrons' damping isn't calculated, but taken as 0.1 eV. The transitions between bands are smeared by 0.1 eV, and their lifetimes, which would smooth peaks and dips, are left out.", "A reflectance is a flat surface's at normal incidence, and the colour is that of its mirror reflection in daylight. They and ε are means over polarisations. The film is free-standing and has that mean ε, and the sunlight is AM1.5G. The sphere is far smaller than the wavelength, and a value for a range is a mean over photon energy. The dip is the lowest clear local minimum from 390 to 750 nm, and its place is only rough.", "r²SCAN puts the filled d bands of Au too high, so any transitions from them begin too low, in a true metal by some tenths of an eV.", "The lowest plasmon is taken as the first energy at which ε₁ rises through zero with an ε₂ under 2, or under 5 if that zero is sharp."], "structure": {"cell": {"a": 4.439, "b": 13.466, "c": 6.407}, "sites": [["Ag", "2a", 0, 0, 0], ["Au", "4l", 0, 0.5, 0.2694], ["Au", "8n", 0, 0.1752, 0.2498], ["Zn", "2d", 0, 0, 0.5], ["Zn", "4i", 0, 0.3435, 0], ["Zn", "4j", 0, 0.3339, 0.5]], "relaxed_in": "r²SCAN", "starting_structure": "a calculated one from the Alexandria database"}, "values": {"unscreened_plasma_energy_of_free_electrons_eV": 8.44, "least_unscreened_plasma_energy_over_polarisations_eV": 8.01, "polarisation_of_plasmon_and_onset": "none, as they are those of the mean ε", "lowest_plasmon_eV": null, "interband_onset_eV": null, "reflectance_percent": {"450 nm": 64, "550 nm": 65, "633 nm": 82, "650 nm": 85}, "permittivity_at_633_nm": {"ε1": -15, "ε2": 6.5}, "dip_in_reflectance": {"wavelength_nm": 520, "reflectance_percent": 64}, "interband_ε2": {"0.5 eV": 96, "0.75 eV": 37, "1 eV": 16, "1.25 eV": 7.5, "1.5 eV": 5.1, "2 eV": 5.9, "3 eV": 8.1, "5 eV": 3.9}, "plasmonic_quality_−ε1/ε2_at_633_nm": 2.3, "colour_CIELAB": {"L*": 86, "a*": 8, "b*": 3, "C*": 9}, "sunlight_absorbed_by_an_opaque_piece_percent": 17, "daylight_through_a_10_nm_film_percent": 36, "width_of_hyperbolic_range_eV": 0.0, "absorption_of_a_small_sphere_in_water_um2_per_um3": {"400 to 700 nm": 18, "700 to 1350 nm": 0.98}, "mean_interband_ε2_from_800_to_2500_nm": 25}, "ground_state": {"method": "r²SCAN", "program": "dft", "energy_above_hull_meV_per_atom": 13, "magnetic_order": "none"}, "notes_on_the_results": {"notes": ["The free electrons' plasma energy is 8.44 eV (8.6 along a, 8.0 along b and 8.7 along c). The mean ε₁ first rises through zero at 6.26 eV, but with an ε₂ of 3.4 that is too damped to count as a plasmon. With such a loss a zero counts only if its width is under a fifth of its energy, and this one's width is more than that energy. The mean ε has no plasmon up to 21 eV.", "Up to 8 eV, the mean ε₂ of the transitions between bands has a local peak of 10 at 2.5 eV. It is already over 1 at 0.3 eV, the lowest energy that is looked at, so no onset is given.", "At 633 nm, depending on the polarisation, it reflects 84% along a, 81% along b and 81% along c, a contrast of 3 points.", "The absorption of a small sphere of it in water has no strong, clear peak between 0.5 and 5 eV, but rises to 106 μm² per μm³ by 5 eV. The sphere's plasmon needs ε₁ near −3.5 and a small ε₂.", "From 6.18 eV to 6.33 eV, ε₁ is negative for one polarisation and positive for another. But to count as hyperbolic it has to be larger in size than ε₂ in both, and no such range is 0.05 eV wide. Within that stretch it comes nearest at 6.27 eV, where ε is −0.07 + 3.3i along a, 0.07 + 3.4i along b and 0.04 + 3.3i along c.", "The remaining notes are on the crystal's structure and ground state.", "The crystal's relaxation began in space group C2/m with 12 atoms in the primitive cell, and ended within 0.03 Å of the higher symmetry of space group Cmmm."]}, "run_times": {"this_property": ["r²SCAN single point with independent-particle optics (12 atoms, 320 k-points, 58 empty bands, k·p interpolation between the k-points): 29 min on 16 vCPUs (AMD EPYC)."]}}